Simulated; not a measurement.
{"series": "added Br, on bare Si(111), with adatoms and rest atoms (2×2)", "what_changes": "the coverage", "about": "These values are gathered from the members' own records, and the series may have further members that aren't given here. A pair of members is compared in the methods that have both. The methods disagree on it if two put it in opposite orders, each by more than any stated margin, and it's otherwise too close to tell if one is within that margin. Signs are counted likewise. A percentage is null where the mean size is within the margin. Agreement between methods doesn't show that they're right.", "quantities": [{"quantity": "the mean energy of 1/2 Br₂(g) → Br(surface), in eV", "methods_and_checks": ["r²SCAN+rVV10, on the lowest structures that a search on learned potentials and DFT's relaxations found. A mean or a change counts from the starting surface. RPBE, rev-vdW-DF2 and HSE06 are single points on the r²SCAN+rVV10 structures and lattice, and of those only rev-vdW-DF2 has dispersion. The cell keeps the untreated lattice, so a modified layer can be strained. Energies have no zero-point, thermal or spin–orbit terms, and none is a barrier. Against measurements, r²SCAN+rVV10 overbound atoms on metals by a mean 12% of their bonds (28% for halogens), where RPBE erred by 5%, and its shifts of levels were off by 38%. Both missed our marks. No binding energy was checked on a semiconductor."], "members": [{"member": "1.3 per nm², or 1/6 for each (1×1) cell of the unreconstructed face", "note": "Back bonds broken in the cell: 6. Added atoms that lie beneath a neighbour: 0. Atoms other than H, N, O, S and halogens that lie over 1.2 Å from the starting places that they best match: 2 Si (up to 3.8 Å). New bonds among the surface's own atoms: 6 Si–Si.", "r²SCAN+rVV10": -2.57, "RPBE": -2.04, "rev-vdW-DF2": -2.31, "HSE06": -2.41}, {"member": "2.6 per nm², or 1/3 for each (1×1) cell of the unreconstructed face", "note": "Back bonds broken in the cell: 6. Added atoms that lie beneath a neighbour: 0. Atoms other than H, N, O, S and halogens that lie over 1.2 Å from the starting places that they best match: 2 Si (up to 3.8 Å). New bonds among the surface's own atoms: 5 Si–Si.", "r²SCAN+rVV10": -2.53, "RPBE": -2.04, "rev-vdW-DF2": -2.29, "HSE06": -2.4}, {"member": "3.9 per nm², or 1/2 for each (1×1) cell of the unreconstructed face", "note": "Back bonds broken in the cell: 6. Added atoms that lie beneath a neighbour: 0. Atoms other than H, N, O, S and halogens that lie over 1.2 Å from the starting places that they best match: 2 Si (up to 3.8 Å). New bonds among the surface's own atoms: 4 Si–Si.", "r²SCAN+rVV10": -2.48, "RPBE": -2.05, "rev-vdW-DF2": -2.26, "HSE06": -2.37}, {"member": "5.2 per nm², or 2/3 for each (1×1) cell of the unreconstructed face", "note": "Back bonds broken in the cell: 7. Added atoms that lie beneath a neighbour: 0. Atoms other than H, N, O, S and halogens that lie over 1.2 Å from the starting places that they best match: 2 Si (up to 4.1 Å). New bonds among the surface's own atoms: 3 Si–Si.", "r²SCAN+rVV10": -2.38, "RPBE": -1.88, "rev-vdW-DF2": -2.19, "HSE06": -2.22}, {"member": "7.8 per nm², or 1 for each (1×1) cell of the unreconstructed face", "note": "Back bonds broken in the cell: 10. Added atoms that lie beneath a neighbour: 0. Atoms other than H, N, O, S and halogens that lie over 1.2 Å from the starting places that they best match: 3 Si (up to 5.4 Å). New bonds among the surface's own atoms: 4 Si–Si.", "r²SCAN+rVV10": -2.34, "RPBE": -1.75, "rev-vdW-DF2": -2.13, "HSE06": -2.13}, {"member": "10.4 per nm², or 4/3 for each (1×1) cell of the unreconstructed face", "note": "Back bonds broken in the cell: 10. Added atoms that lie beneath a neighbour: 0. Atoms other than H, N, O, S and halogens that lie over 1.2 Å from the starting places that they best match: 3 Si (up to 5.6 Å; 3 lifted by over 1.5 Å, and at most 3.5). New bonds among the surface's own atoms: 2 Si–Si.", "r²SCAN+rVV10": -2.05, "RPBE": -1.48, "rev-vdW-DF2": -1.86, "HSE06": -1.83}, {"member": "11.7 per nm², or 3/2 for each (1×1) cell of the unreconstructed face", "note": "Back bonds broken in the cell: 11. Added atoms that lie beneath a neighbour: 0. Atoms other than H, N, O, S and halogens that lie over 1.2 Å from the starting places that they best match: 4 Si (up to 6.1 Å; 4 lifted by over 1.5 Å, and at most 3.7). New bonds among the surface's own atoms: 2 Si–Si. DFT also reached a lower structure, which doesn't count, as Si₃Br₆ had come off it. The lowest that doesn't count lies 3.03 eV a cell below this one (9% of the first reaction's size). Its own record lists a doubt.", "r²SCAN+rVV10": -1.8, "RPBE": -1.22, "rev-vdW-DF2": -1.64, "HSE06": -1.57}, {"member": "15.6 per nm², or 2 for each (1×1) cell of the unreconstructed face", "note": "Back bonds broken in the cell: 15. Added atoms that lie beneath a neighbour: 0. Atoms other than H, N, O, S and halogens that lie over 1.2 Å from the starting places that they best match: 6 Si (up to 6.5 Å; 6 lifted by over 1.5 Å, and at most 5.1). New bonds among the surface's own atoms: 3 Si–Si.", "r²SCAN+rVV10": -1.58, "RPBE": -1.08, "rev-vdW-DF2": -1.44, "HSE06": -1.36}], "agreement": {"margin": 0.03, "all methods": {"on_each_member's_sign": {"agree": 8, "disagree": 0}, "on_each_pair's_order": {"agree": 25, "disagree": 0, "too_close_to_tell": 3}}, "RPBE against r²SCAN+rVV10": {"on_each_member's_sign": {"agree": 8, "disagree": 0}, "on_each_pair's_order": {"agree": 25, "disagree": 0, "too_close_to_tell": 3}, "mean_difference": 0.524, "mean_absolute_difference_as_percent_of_the_mean_size": 23.6, "mean_absolute_difference_in_changes_between_members_as_percent_of_their_mean_size": 15.2}, "rev-vdW-DF2 against r²SCAN+rVV10": {"on_each_member's_sign": {"agree": 8, "disagree": 0}, "on_each_pair's_order": {"agree": 26, "disagree": 0, "too_close_to_tell": 2}, "mean_difference": 0.201, "mean_absolute_difference_as_percent_of_the_mean_size": 9.1, "mean_absolute_difference_in_changes_between_members_as_percent_of_their_mean_size": 11.3}, "HSE06 against r²SCAN+rVV10": {"on_each_member's_sign": {"agree": 8, "disagree": 0}, "on_each_pair's_order": {"agree": 26, "disagree": 0, "too_close_to_tell": 2}, "mean_difference": 0.18, "mean_absolute_difference_as_percent_of_the_mean_size": 8.1, "mean_absolute_difference_in_changes_between_members_as_percent_of_their_mean_size": 12.8}}}, {"quantity": "the rise of the vacuum level over the slab's inside, in eV", "methods_and_checks": ["r²SCAN+rVV10, on the lowest structures that a search on learned potentials and DFT's relaxations found. A mean or a change counts from the starting surface. RPBE, rev-vdW-DF2 and HSE06 are single points on the r²SCAN+rVV10 structures and lattice, and of those only rev-vdW-DF2 has dispersion. The cell keeps the untreated lattice, so a modified layer can be strained. Energies have no zero-point, thermal or spin–orbit terms, and none is a barrier. Against measurements, r²SCAN+rVV10 overbound atoms on metals by a mean 12% of their bonds (28% for halogens), where RPBE erred by 5%, and its shifts of levels were off by 38%. Both missed our marks. No binding energy was checked on a semiconductor. A rebuilt layer's shift of levels depends on the structure that its search ended in, which all the methods share. In 76 such layers a second search moved it by a mean 22% (0.24 eV) in r²SCAN+rVV10, and by up to 2 eV, with a change of sign. It moved 78 plain overlayers' shifts by a mean 4%, and seven of those by 0.05 to 0.5 eV."], "members": [{"member": "1.3 per nm², or 1/6 for each (1×1) cell of the unreconstructed face", "r²SCAN+rVV10": 0.14, "RPBE": 0.15, "rev-vdW-DF2": 0.15, "HSE06": 0.19}, {"member": "2.6 per nm², or 1/3 for each (1×1) cell of the unreconstructed face", "r²SCAN+rVV10": 0.26, "RPBE": 0.27, "rev-vdW-DF2": 0.28, "HSE06": 0.34}, {"member": "3.9 per nm², or 1/2 for each (1×1) cell of the unreconstructed face", "r²SCAN+rVV10": 0.39, "RPBE": 0.4, "rev-vdW-DF2": 0.41, "HSE06": 0.5}, {"member": "5.2 per nm², or 2/3 for each (1×1) cell of the unreconstructed face", "r²SCAN+rVV10": 0.46, "RPBE": 0.44, "rev-vdW-DF2": 0.46, "HSE06": 0.58}, {"member": "7.8 per nm², or 1 for each (1×1) cell of the unreconstructed face", "r²SCAN+rVV10": 0.59, "RPBE": 0.53, "rev-vdW-DF2": 0.58, "HSE06": 0.73}, {"member": "10.4 per nm², or 4/3 for each (1×1) cell of the unreconstructed face", "r²SCAN+rVV10": 0.78, "RPBE": 0.71, "rev-vdW-DF2": 0.76, "HSE06": 0.93}, {"member": "11.7 per nm², or 3/2 for each (1×1) cell of the unreconstructed face", "note": "Its own record lists a doubt.", "r²SCAN+rVV10": 0.93, "RPBE": 0.84, "rev-vdW-DF2": 0.89, "HSE06": 1.09}, {"member": "15.6 per nm², or 2 for each (1×1) cell of the unreconstructed face", "r²SCAN+rVV10": 0.94, "RPBE": 0.89, "rev-vdW-DF2": 0.92, "HSE06": 1.09}], "agreement": {"margin": 0.03, "all methods": {"on_each_member's_sign": {"agree": 8, "disagree": 0}, "on_each_pair's_order": {"agree": 27, "disagree": 0, "too_close_to_tell": 1}}, "RPBE against r²SCAN+rVV10": {"on_each_member's_sign": {"agree": 8, "disagree": 0}, "on_each_pair's_order": {"agree": 27, "disagree": 0, "too_close_to_tell": 1}, "mean_difference": -0.0325, "mean_absolute_difference_as_percent_of_the_mean_size": 7.1, "mean_absolute_difference_in_changes_between_members_as_percent_of_their_mean_size": 13.1}, "rev-vdW-DF2 against r²SCAN+rVV10": {"on_each_member's_sign": {"agree": 8, "disagree": 0}, "on_each_pair's_order": {"agree": 27, "disagree": 0, "too_close_to_tell": 1}, "mean_difference": -0.005, "mean_absolute_difference_as_percent_of_the_mean_size": 3.1, "mean_absolute_difference_in_changes_between_members_as_percent_of_their_mean_size": 7.0}, "HSE06 against r²SCAN+rVV10": {"on_each_member's_sign": {"agree": 8, "disagree": 0}, "on_each_pair's_order": {"agree": 27, "disagree": 0, "too_close_to_tell": 1}, "mean_difference": 0.12, "mean_absolute_difference_as_percent_of_the_mean_size": 21.4, "mean_absolute_difference_in_changes_between_members_as_percent_of_their_mean_size": 12.3}}}, {"quantity": "the energy to take off SiBr(g), in eV", "methods_and_checks": ["r²SCAN+rVV10. Each value is one local removal from the lowest structure that a search found, with ligands from within 5 Å. What stays behind was only relaxed, so a value is an upper bound, and can jump by several eV between members with the atom that was within reach and how well its hole heals. All the methods share those structures, so their agreement doesn't make such a jump a trend in etching. None has been checked against a measurement. RPBE, rev-vdW-DF2 and HSE06 are single points on the r²SCAN+rVV10 structures and lattice, and of those only rev-vdW-DF2 has dispersion. The cell keeps the untreated lattice, so a modified layer can be strained. Energies have no zero-point, thermal or spin–orbit terms, and none is a barrier."], "members": [{"member": "1.3 per nm², or 1/6 for each (1×1) cell of the unreconstructed face", "note": "Bonds cut: 4 Si–Si and 1 Si–Br. It had none of its 1 ligand, and took 1 from other atoms.", "r²SCAN+rVV10": 4.88, "RPBE": 4.38, "rev-vdW-DF2": 5.05, "HSE06": 4.59}, {"member": "2.6 per nm², or 1/3 for each (1×1) cell of the unreconstructed face", "note": "Bonds cut: 3 Si–Si. It had 1 of its 1 ligand already.", "r²SCAN+rVV10": 4.66, "RPBE": 4.19, "rev-vdW-DF2": 4.6, "HSE06": 4.51}, {"member": "3.9 per nm², or 1/2 for each (1×1) cell of the unreconstructed face", "note": "Bonds cut: 3 Si–Si. It had 1 of its 1 ligand already.", "r²SCAN+rVV10": 4.68, "RPBE": 4.22, "rev-vdW-DF2": 4.65, "HSE06": 4.53}, {"member": "5.2 per nm², or 2/3 for each (1×1) cell of the unreconstructed face", "note": "Bonds cut: 2 Si–Si and 1 Si–Br. It had none of its 1 ligand, and took 1 from other atoms.", "r²SCAN+rVV10": 3.47, "RPBE": 2.75, "rev-vdW-DF2": 3.41, "HSE06": 3.2}, {"member": "7.8 per nm², or 1 for each (1×1) cell of the unreconstructed face", "note": "Bonds cut: 3 Si–Si. It had 1 of its 1 ligand already.", "r²SCAN+rVV10": 4.56, "RPBE": 3.48, "rev-vdW-DF2": 4.22, "HSE06": 4.14}], "agreement": {"margin": 0.03, "all methods": {"on_each_member's_sign": {"agree": 5, "disagree": 0}, "on_each_pair's_order": {"agree": 9, "disagree": 0, "too_close_to_tell": 1}}, "RPBE against r²SCAN+rVV10": {"on_each_member's_sign": {"agree": 5, "disagree": 0}, "on_each_pair's_order": {"agree": 9, "disagree": 0, "too_close_to_tell": 1}, "mean_difference": -0.646, "mean_absolute_difference_as_percent_of_the_mean_size": 14.5, "mean_absolute_difference_in_changes_between_members_as_percent_of_their_mean_size": 50.7}, "rev-vdW-DF2 against r²SCAN+rVV10": {"on_each_member's_sign": {"agree": 5, "disagree": 0}, "on_each_pair's_order": {"agree": 9, "disagree": 0, "too_close_to_tell": 1}, "mean_difference": -0.064, "mean_absolute_difference_as_percent_of_the_mean_size": 3.0, "mean_absolute_difference_in_changes_between_members_as_percent_of_their_mean_size": 35.7}, "HSE06 against r²SCAN+rVV10": {"on_each_member's_sign": {"agree": 5, "disagree": 0}, "on_each_pair's_order": {"agree": 9, "disagree": 0, "too_close_to_tell": 1}, "mean_difference": -0.256, "mean_absolute_difference_as_percent_of_the_mean_size": 5.8, "mean_absolute_difference_in_changes_between_members_as_percent_of_their_mean_size": 23.1}}}, {"quantity": "the energy to take off SiBr₂(g), in eV", "methods_and_checks": ["r²SCAN+rVV10. Each value is one local removal from the lowest structure that a search found, with ligands from within 5 Å. What stays behind was only relaxed, so a value is an upper bound, and can jump by several eV between members with the atom that was within reach and how well its hole heals. All the methods share those structures, so their agreement doesn't make such a jump a trend in etching. None has been checked against a measurement. RPBE, rev-vdW-DF2 and HSE06 are single points on the r²SCAN+rVV10 structures and lattice, and of those only rev-vdW-DF2 has dispersion. The cell keeps the untreated lattice, so a modified layer can be strained. Energies have no zero-point, thermal or spin–orbit terms, and none is a barrier."], "members": [{"member": "1.3 per nm², or 1/6 for each (1×1) cell of the unreconstructed face", "note": "Bonds cut: 4 Si–Si and 2 Si–Br. It had none of its 2 ligands, and took 2 from other atoms.", "r²SCAN+rVV10": 4.71, "RPBE": 4.0, "rev-vdW-DF2": 4.85, "HSE06": 4.34}, {"member": "2.6 per nm², or 1/3 for each (1×1) cell of the unreconstructed face", "note": "Bonds cut: 3 Si–Si and 1 Si–Br. It had 1 of its 2 ligands, and took 1 from other atoms.", "r²SCAN+rVV10": 4.46, "RPBE": 3.73, "rev-vdW-DF2": 4.37, "HSE06": 4.21}, {"member": "3.9 per nm², or 1/2 for each (1×1) cell of the unreconstructed face", "note": "Bonds cut: 3 Si–Si and 1 Si–Br. It had 1 of its 2 ligands, and took 1 from other atoms.", "r²SCAN+rVV10": 4.49, "RPBE": 3.76, "rev-vdW-DF2": 4.43, "HSE06": 4.23}, {"member": "5.2 per nm², or 2/3 for each (1×1) cell of the unreconstructed face", "note": "Bonds cut: 2 Si–Si and 2 Si–Br. It had none of its 2 ligands, and took 2 from other atoms.", "r²SCAN+rVV10": 3.24, "RPBE": 2.19, "rev-vdW-DF2": 3.14, "HSE06": 2.84}, {"member": "7.8 per nm², or 1 for each (1×1) cell of the unreconstructed face", "note": "Bonds cut: 3 Si–Si and 1 Si–Br. It had 1 of its 2 ligands, and took 1 from other atoms.", "r²SCAN+rVV10": 3.95, "RPBE": 2.17, "rev-vdW-DF2": 3.29, "HSE06": 3.25}, {"member": "10.4 per nm², or 4/3 for each (1×1) cell of the unreconstructed face", "note": "Bonds cut: 1 Si–Si and 1 Si–Br. It had 2 of its 2 ligands already.", "r²SCAN+rVV10": 1.86, "RPBE": 0.78, "rev-vdW-DF2": 1.54, "HSE06": 1.33}, {"member": "11.7 per nm², or 3/2 for each (1×1) cell of the unreconstructed face", "note": "Bonds cut: 3 Si–Si and 1 Si–Br. It had 1 of its 2 ligands, and took 1 from other atoms. With the rest in its lowest known form it would be 1.08 eV in r²SCAN+rVV10. Its own record lists a doubt.", "r²SCAN+rVV10": 1.19, "RPBE": -0.62, "rev-vdW-DF2": 0.92, "HSE06": 0.51}, {"member": "15.6 per nm², or 2 for each (1×1) cell of the unreconstructed face", "note": "Bonds cut: 1 Si–Si and 1 Si–Br. It had 2 of its 2 ligands already.", "r²SCAN+rVV10": 1.95, "RPBE": 0.94, "rev-vdW-DF2": 1.67, "HSE06": 1.41}], "agreement": {"margin": 0.03, "all methods": {"on_each_member's_sign": {"agree": 7, "disagree": 1}, "on_each_pair's_order": {"agree": 26, "disagree": 0, "too_close_to_tell": 2}}, "RPBE against r²SCAN+rVV10": {"on_each_member's_sign": {"agree": 7, "disagree": 1}, "on_each_pair's_order": {"agree": 26, "disagree": 0, "too_close_to_tell": 2}, "mean_difference": -1.11, "mean_absolute_difference_as_percent_of_the_mean_size": 34.4, "mean_absolute_difference_in_changes_between_members_as_percent_of_their_mean_size": 30.5}, "rev-vdW-DF2 against r²SCAN+rVV10": {"on_each_member's_sign": {"agree": 8, "disagree": 0}, "on_each_pair's_order": {"agree": 27, "disagree": 0, "too_close_to_tell": 1}, "mean_difference": -0.205, "mean_absolute_difference_as_percent_of_the_mean_size": 7.4, "mean_absolute_difference_in_changes_between_members_as_percent_of_their_mean_size": 16.6}, "HSE06 against r²SCAN+rVV10": {"on_each_member's_sign": {"agree": 8, "disagree": 0}, "on_each_pair's_order": {"agree": 27, "disagree": 0, "too_close_to_tell": 1}, "mean_difference": -0.466, "mean_absolute_difference_as_percent_of_the_mean_size": 14.4, "mean_absolute_difference_in_changes_between_members_as_percent_of_their_mean_size": 12.8}}}, {"quantity": "the energy to take off SiBr₄(g), in eV", "methods_and_checks": ["r²SCAN+rVV10. Each value is one local removal from the lowest structure that a search found, with ligands from within 5 Å. What stays behind was only relaxed, so a value is an upper bound, and can jump by several eV between members with the atom that was within reach and how well its hole heals. All the methods share those structures, so their agreement doesn't make such a jump a trend in etching. None has been checked against a measurement. RPBE, rev-vdW-DF2 and HSE06 are single points on the r²SCAN+rVV10 structures and lattice, and of those only rev-vdW-DF2 has dispersion. The cell keeps the untreated lattice, so a modified layer can be strained. Energies have no zero-point, thermal or spin–orbit terms, and none is a barrier."], "members": [{"member": "5.2 per nm², or 2/3 for each (1×1) cell of the unreconstructed face", "note": "Bonds cut: 3 Si–Si and 3 Si–Br. It had 1 of its 4 ligands, and took 3 from other atoms. With the rest in its lowest known form it would be 4.38 eV in r²SCAN+rVV10.", "r²SCAN+rVV10": 5.32, "RPBE": 4.26, "rev-vdW-DF2": 5.42, "HSE06": 4.93}, {"member": "7.8 per nm², or 1 for each (1×1) cell of the unreconstructed face", "note": "Bonds cut: 3 Si–Si and 3 Si–Br. It had 1 of its 4 ligands, and took 3 from other atoms.", "r²SCAN+rVV10": 4.58, "RPBE": 2.51, "rev-vdW-DF2": 4.24, "HSE06": 3.73}, {"member": "10.4 per nm², or 4/3 for each (1×1) cell of the unreconstructed face", "note": "Bonds cut: 1 Si–Si and 1 Si–Br. It had 3 of its 4 ligands, and took 1 from other atoms.", "r²SCAN+rVV10": 0.57, "RPBE": -1.72, "rev-vdW-DF2": 0.44, "HSE06": -0.46}, {"member": "11.7 per nm², or 3/2 for each (1×1) cell of the unreconstructed face", "note": "Bonds cut: 1 Si–Si and 1 Si–Br. It had 3 of its 4 ligands, and took 1 from other atoms. With the rest in its lowest known form it would be -2.77 eV in r²SCAN+rVV10. Its own record lists a doubt.", "r²SCAN+rVV10": 0.7, "RPBE": -0.88, "rev-vdW-DF2": 0.54, "HSE06": -0.14}, {"member": "15.6 per nm², or 2 for each (1×1) cell of the unreconstructed face", "note": "Bonds cut: 1 Si–Si and 1 Si–Br. It had 3 of its 4 ligands, and took 1 from other atoms.", "r²SCAN+rVV10": 0.82, "RPBE": -0.64, "rev-vdW-DF2": 1.01, "HSE06": 0.08}], "agreement": {"margin": 0.03, "all methods": {"on_each_member's_sign": {"agree": 2, "disagree": 3}, "on_each_pair's_order": {"agree": 10, "disagree": 0}}, "RPBE against r²SCAN+rVV10": {"on_each_member's_sign": {"agree": 2, "disagree": 3}, "on_each_pair's_order": {"agree": 10, "disagree": 0}, "mean_difference": -1.69, "mean_absolute_difference_as_percent_of_the_mean_size": 70.6, "mean_absolute_difference_in_changes_between_members_as_percent_of_their_mean_size": 22.9}, "rev-vdW-DF2 against r²SCAN+rVV10": {"on_each_member's_sign": {"agree": 5, "disagree": 0}, "on_each_pair's_order": {"agree": 10, "disagree": 0}, "mean_difference": -0.068, "mean_absolute_difference_as_percent_of_the_mean_size": 7.7, "mean_absolute_difference_in_changes_between_members_as_percent_of_their_mean_size": 9.9}, "HSE06 against r²SCAN+rVV10": {"on_each_member's_sign": {"agree": 3, "disagree": 2}, "on_each_pair's_order": {"agree": 10, "disagree": 0}, "mean_difference": -0.77, "mean_absolute_difference_as_percent_of_the_mean_size": 32.1, "mean_absolute_difference_in_changes_between_members_as_percent_of_their_mean_size": 10.4}}}, {"quantity": "the energy to take off SiBr₃(g), in eV", "methods_and_checks": ["r²SCAN+rVV10. Each value is one local removal from the lowest structure that a search found, with ligands from within 5 Å. What stays behind was only relaxed, so a value is an upper bound, and can jump by several eV between members with the atom that was within reach and how well its hole heals. All the methods share those structures, so their agreement doesn't make such a jump a trend in etching. None has been checked against a measurement. RPBE, rev-vdW-DF2 and HSE06 are single points on the r²SCAN+rVV10 structures and lattice, and of those only rev-vdW-DF2 has dispersion. The cell keeps the untreated lattice, so a modified layer can be strained. Energies have no zero-point, thermal or spin–orbit terms, and none is a barrier."], "members": [{"member": "10.4 per nm², or 4/3 for each (1×1) cell of the unreconstructed face", "note": "Bonds cut: 1 Si–Si. It had 3 of its 3 ligands already.", "r²SCAN+rVV10": 1.97, "RPBE": 0.76, "rev-vdW-DF2": 1.97, "HSE06": 1.44}, {"member": "11.7 per nm², or 3/2 for each (1×1) cell of the unreconstructed face", "note": "Bonds cut: 3 Si–Si and 2 Si–Br. It had 1 of its 3 ligands, and took 2 from other atoms. With the rest in its lowest known form it would be 1.20 eV in r²SCAN+rVV10. Its own record lists a doubt.", "r²SCAN+rVV10": 1.52, "RPBE": -0.87, "rev-vdW-DF2": 1.5, "HSE06": 0.65}, {"member": "15.6 per nm², or 2 for each (1×1) cell of the unreconstructed face", "note": "Bonds cut: 1 Si–Si. It had 3 of its 3 ligands already.", "r²SCAN+rVV10": 1.82, "RPBE": 0.67, "rev-vdW-DF2": 1.92, "HSE06": 1.24}], "agreement": {"margin": 0.03, "all methods": {"on_each_member's_sign": {"agree": 2, "disagree": 1}, "on_each_pair's_order": {"agree": 3, "disagree": 0}}, "RPBE against r²SCAN+rVV10": {"on_each_member's_sign": {"agree": 2, "disagree": 1}, "on_each_pair's_order": {"agree": 3, "disagree": 0}, "mean_difference": -1.58, "mean_absolute_difference_as_percent_of_the_mean_size": 89.5, "mean_absolute_difference_in_changes_between_members_as_percent_of_their_mean_size": 275.6}, "rev-vdW-DF2 against r²SCAN+rVV10": {"on_each_member's_sign": {"agree": 3, "disagree": 0}, "on_each_pair's_order": {"agree": 3, "disagree": 0}, "mean_difference": 0.0267, "mean_absolute_difference_as_percent_of_the_mean_size": 2.3, "mean_absolute_difference_in_changes_between_members_as_percent_of_their_mean_size": 26.7}, "HSE06 against r²SCAN+rVV10": {"on_each_member's_sign": {"agree": 3, "disagree": 0}, "on_each_pair's_order": {"agree": 3, "disagree": 0}, "mean_difference": -0.66, "mean_absolute_difference_as_percent_of_the_mean_size": 37.3, "mean_absolute_difference_in_changes_between_members_as_percent_of_their_mean_size": 75.6}}}]}